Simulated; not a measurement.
{"formula": "Cs3BaCa2H9", "space_group": "P-3m1", "property": "band gap", "method": {"name": "HSE06, without phonons or spin–orbit coupling, but for the values that name the coupling", "program": "dft", "known_error": "In our tests on 150 semiconductors to which it gave 1 to 4 eV, HSE06 missed the measured gap by 0.3 eV on average, and was up to about 1 eV too narrow in ionic ones."}, "values": {"band_gap_eV": 3.76, "gap_type": "direct", "valence_top_at": "M", "conduction_bottom_at": "M", "least_direct_gap_eV": 3.76, "band_gap_with_spin_orbit_eV": 3.75}, "structure": {"cell": {"a": 6.739, "c": 8.31}, "sites": [["Cs", "1a", 0, 0, 0], ["Cs", "2d", "1/3", "2/3", 0.3266], ["Ba", "1b", 0, 0, 0.5], ["Ca", "2d", "1/3", "2/3", 0.8454], ["H", "3e", 0.5, 0, 0], ["H", "6i", 0.1776, 0.8224, 0.6848]], "relaxed_in": "r²SCAN", "starting_structure": "a calculated one from the Alexandria database"}, "ground_state": {"method": "r²SCAN", "program": "dft", "energy_above_hull_meV_per_atom": 33, "band_gap_eV": 3.15, "magnetic_order": "none"}, "notes_on_the_results": {"notes": ["The gap with spin–orbit coupling is HSE06's, less the 0.01 eV that the coupling takes from the gap in r²SCAN on this structure."]}, "run_times": {"this_property": ["HSE06 single point with band energies (15 atoms, 18 k-points, bands at 2 k-points): 12 s on 16 vCPUs (Intel Xeon).", "r²SCAN+SOC single point with band energies (15 atoms, 36 k-points, with a search for the band edges over many further k-points): 8 s on 16 vCPUs (AMD EPYC).", "Together these used 5.3 vCPU-minutes.", "Of these, the runs added for a study of the band edges with spin–orbit coupling (methods run: r²SCAN+SOC) used 2.1 vCPU-minutes.", "A calculation may also rest on runs that weren't added for it."]}}